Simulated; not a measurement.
{"formula": "CsAt2", "space_group": "I4/mmm", "property": "electric field gradients and quadrupole couplings", "method": {"name": "r²SCAN+rVV10", "program": "dft", "known_error": "In our tests on 74 crystals, 83 quadrupole couplings of various elements lay typically 10% from the measured ones, and within 25% four times in five, though small ones can be far off."}, "notes": ["The gradients are for atoms at rest. Vzz is the tensor's principal value of largest size. A coupling is the size of eQVzz/h, for the isotope's tabulated quadrupole moment Q (Stone, IAEA, INDC(NDS)-0833, 2021). A site's number counts its element's sites in the structure's order.", "Spin–orbit coupling is left out, which can move the gradients at and beside At. In our tests it moved some heavy elements' by next to nothing, and Bi's in Bi₂Se₃ by over half.", "We haven't compared a gradient at At1 and At2 with measurement, so the known error doesn't cover it.", "The remaining notes are on the crystal's structure and ground state.", "Nearly all the compounds of At from which the hull is built are copies of like elements' compounds, so a missing competing phase is likelier than usual.", "Spin–orbit coupling, left out unless a result names it, is strong in At. In our r²SCAN tests it raised four astatides' formation energies by 0.2 eV per At atom, lowered KAtF₄'s by as much, and narrowed the astatides' gaps by up to 0.9 eV.", "The gap in r²SCAN+rVV10 is typically 20 to 30% too narrow, by our tests.", "With spin–orbit coupling a gap in r²SCAN+rVV10 is usually too narrow, so it needn't be nearer the real one than the gap without."], "values": {"sites": {"Cs": {"Vzz_1e21_V_per_m2": 1.89, "asymmetry": 0.01, "Vzz_axis": "along c", "isotope": "133Cs", "quadrupole_coupling_size_MHz": 0.156, "highest_NQR_line_MHz": 0.034}, "At1": {"Vzz_1e21_V_per_m2": 76.5, "asymmetry": 0.0}, "At2": {"Vzz_1e21_V_per_m2": 212, "asymmetry": 0.0}}}, "structure": {"cell": {"a": 5.148, "c": 25.026}, "sites": [["Cs", "4e", 0, 0, 0.1415], ["At", "4e", 0, 0, 0.3031], ["At", "4e", 0, 0, 0.4386]], "relaxed_in": "r²SCAN+rVV10", "starting_structure": "a guess, made by putting other elements into another crystal's structure, with its cell estimated from like compounds, by learned potentials and a fit to DFT's volumes"}, "ground_state": {"method": "r²SCAN+rVV10", "program": "dft", "energy_above_hull_meV_per_atom": 33, "magnetic_order": "none"}, "notes_on_the_results": {"notes": ["The remaining notes are on the crystal's structure and ground state.", "The crystal's relaxation began in space group P-1 with 6 atoms in the primitive cell, and ended within 0.03 Å of the higher symmetry of space group I4/mmm."]}, "run_times": {"this_property": ["r²SCAN+rVV10 single point with electric field gradients (6 atoms, 147 k-points): 12 s on 16 vCPUs (Intel Xeon)."]}}